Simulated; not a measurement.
{"formula": "ScCoAl", "space_group": "Pnma", "property": "relaxed structure and formation energy", "method": {"name": "r²SCAN", "program": "dft", "known_error": "On magnetic metals in our tests, it missed measured formation enthalpies by 0.08 eV per atom and volumes by 2% on average. Its competing phases and elements may have used any of our builds. Put on one zero, their energies agreed within 0.13 meV per atom in nine of ten, but about one magnetic run in fifty ended in another state."}, "notes": ["A learned potential took the relaxation's first steps, and DFT finished it. No distortion of lower symmetry was looked for, except any that an order of spins or orbitals brings, so the crystal may be unstable against one.", "The hull is built from a list of measured and predicted phases of these elements, in the same method. Most of those were relaxed by a learned potential and then loosely by DFT, which in a few left the potential's cell as it was.", "In our tests the cohesive energies of 22 transition metals missed by 0.4 eV per atom on average, and a compound carries its elements' errors in proportion.", "The states at the Fermi level are averaged over about 0.1 eV.", "The formation energy is relative to hcp Sc (ferromagnetic in r²SCAN, unlike the real metal; the moments lower that metal by about 40 meV per Sc atom), ferromagnetic fcc Co (lower in r²SCAN than its usual form) and fcc Al.", "r²SCAN puts the magnetic metals Cr, Fe and Co too low in energy beside many of their compounds, so one that has been made can seem unstable, most of all where that element is among its competing phases. In our tests, the formation energies of CoSb, Co₂P, Zr₂Co, HfCo₂, FeGe, FeSi and Cr₃Si lay about 0.1 to 0.2 eV per atom above measured ones, but those of Pt's alloys with Cr or Fe (CrPt₃, FePt, FePt₃ and Fe₃Pt) lay about as far below.", "r²SCAN can give a metal moments that are too large, or that the real one lacks, and can choose the wrong order."], "structure": {"cell": {"a": 6.912, "b": 4.337, "c": 6.41}, "sites": [["Sc", "4c", 0.0268, 0.25, 0.1901], ["Co", "4c", 0.3518, 0.25, 0.944], ["Al", "4c", 0.1927, 0.25, 0.6161]], "relaxed_in": "r²SCAN", "before_relaxation": {"source": "a calculated one from the Open Quantum Materials Database", "space_group": "Pnma", "cell": {"a": 6.759, "b": 4.309, "c": 6.527}, "sites": [["Sc", "4c", 0.0226, 0.25, 0.1923], ["Co", "4c", 0.3481, 0.25, 0.9461], ["Al", "4c", 0.1962, 0.25, 0.6146]]}}, "values": {"formation_energy_eV_per_atom": -0.422, "energy_above_hull_meV_per_atom": 55, "cohesive_energy_eV_per_atom": 4.54, "band_gap_eV": 0.0, "states_at_fermi_level_per_eV_per_atom": 0.72, "unenhanced_sommerfeld_coefficient_mJ_per_K2_per_mol_of_atoms": 1.7, "density_g_per_cm3": 4.52, "volume_Å3_per_atom": 16.01, "magnetic_order": "antiferromagnetic", "kind_of_order_is_decided_in_this_method": true, "net_moment_μB_per_formula_unit": 0.0, "dimensions_of_bonding": 3, "is_polar": false, "nearest_neighbours_Å": {"Co–Al": 2.37, "Sc–Co": 2.64}, "neighbours": {"Sc": "4 Co (1 at 2.64, 1 at 2.74 and 2 at 2.84 Å), 6 Al at 2.92 to 3.03 Å and 4 Sc (2 at 3.28 and 2 at 3.54 Å) [2 more Co at 3.51 Å]", "Co": "4 Al (1 at 2.37, 1 at 2.39 and 2 at 2.45 Å) and 4 Sc (1 at 2.64, 1 at 2.74 and 2 at 2.84 Å)", "Al": "4 Co (1 at 2.37, 1 at 2.39 and 2 at 2.45 Å) and 6 Sc at 2.92 to 3.03 Å"}, "shortest_distances_of_other_pairs_Å": {"Co–Co": 3.07, "Al–Al": 3.74}, "lowest_mixture_of_other_formulas": [{"formula": "Sc6Co5Al7", "space_group": "P6_3/mcm", "share_of_atoms": 0.75, "formation_energy_eV_per_atom": -0.509, "structure_is_by_analogy": true}, {"formula": "Sc2Co3Al", "space_group": "P6_3/mmc", "share_of_atoms": 0.25, "formation_energy_eV_per_atom": -0.382, "structure_is_from": "Alexandria"}], "energy_above_that_mixture_meV_per_atom": 55}, "notes_on_the_results": {"notes": ["Another structure of this formula, one from the Materials Project in space group Amm2, lies 18 meV per atom below the crystal. That structure has a formation energy of −0.440 eV per atom and 15.6 Å³ per atom, and is listed with 12 atoms in its primitive cell. On its own mesh of k-points, that structure's gap is zero in r²SCAN."]}, "run_times": {"relaxation_and_ground_state": ["The learned potential PET-OMat, first guess at the structure, which DFT may not use (12 atoms): 13 s on 4 vCPUs (AMD EPYC).", "r²SCAN single point, 13 runs (12 atoms): from 18 s (180 k-points, light settings) to 97 s (200 k-points, spin-polarised, light settings) on 4 vCPUs (Intel Xeon), summing to 9.0 min.", "r²SCAN single point, 15 runs: from 12 s (12 atoms, 480 k-points) to 93 s (24 atoms, 90 k-points, spin-polarised, light settings) on 16 vCPUs, summing to 7.6 min.", "r²SCAN relaxation, 4 runs (12 atoms, 192 k-points): from 15 s (5 steps) to 56 s (spin-polarised, 5 steps) on 16 vCPUs (Intel Xeon), summing to 2.3 min.", "r²SCAN single point with band energies (12 atoms, 480 k-points, bands at 336 k-points, spin-polarised): 53 s on 16 vCPUs (Intel Xeon).", "Together these used 3.5 vCPU-hours."]}}